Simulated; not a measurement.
{"formula": "BaYAgF6", "space_group": "P-31c", "property": "dielectric response", "method": {"name": "r²SCAN perturbation theory, at 0 K", "program": "dft"}, "notes": ["The indices and the reflectance, at normal incidence, hold well below the gap and above the vibrations, and the polarisability is by Clausius and Mossotti's relation. A single permittivity is a mean over directions, and the single index and the reflectance follow from the mean electronic permittivity. The principal indices are listed lowest first, and the birefringence is their spread.", "Tensors have x along a and y in the plane of a and b, and a Born tensor is that of the atom at its site's listed position, with a row for each direction of the field.", "The listed frequencies are harmonic, at Γ and transverse, with each degenerate set given once. Stability away from Γ wasn't calculated.", "The remaining notes are on the crystal's structure and ground state.", "r²SCAN puts Cu's and Ag's filled d levels too high, so such a compound's gap is typically 1 to 2 eV too narrow, and can close."], "caution": "Some of these results are doubtful; see the notes after them.", "values": {"static_permittivity": null, "electronic_permittivity": 2.19, "ionic_permittivity": null, "refractive_index": 1.48, "principal_refractive_indices": [1.457, 1.49, 1.49], "birefringence": 0.034, "reflectance_below_the_gap": 0.037, "electronic_polarisability_Å3_per_formula_unit": 11.8, "static_permittivity_tensor": null, "electronic_permittivity_tensor": [[2.22, 0, 0], [0, 2.22, 0], [0, 0, 2.12]], "born_charges_e": [{"site": "Ag", "mean": 1.25, "tensor": [[1.36, 0, 0], [0, 1.36, 0], [0, 0, 1.03]]}, {"site": "Ba", "mean": 2.65, "tensor": [[2.57, -0.04, 0], [0.04, 2.57, 0], [0, 0, 2.83]]}, {"site": "Y", "mean": 3.55, "tensor": [[3.77, 0, 0], [0, 3.77, 0], [0, 0, 3.1]]}, {"site": "F", "mean": -1.24, "tensor": [[-1.19, -0.13, 0.09], [-0.14, -1.38, -0.51], [0.11, -0.51, -1.16]]}], "infrared_active_frequencies_cm-1": [30, 45, 62, 73, 97, 110, 156, 173, 174, 194, 228, 357, 366, 370], "permittivity_that_each_adds": null, "other_optical_frequencies_cm-1": [40, 58, 64, 72, 111, 120, 148, 150, 176, 176, 183, 218, 233, 279, 289, 365, 378, 454, 459, 461], "highest_polar_longitudinal_frequency_cm-1": 459}, "structure": {"cell": {"a": 6.034, "c": 11.057}, "sites": [["Ag", "2c", "1/3", "2/3", 0.25], ["Ba", "2b", 0, 0, 0], ["Y", "2d", "2/3", "1/3", 0.25], ["F", "12i", 0.0359, 0.3664, 0.6393]], "relaxed_in": "r²SCAN", "starting_structure": "a calculated one from the Alexandria database"}, "ground_state": {"method": "r²SCAN", "program": "dft", "energy_above_hull_meV_per_atom": 131, "magnetic_order": "none"}, "notes_on_the_results": {"notes": ["The static permittivity is too unsure to count as a result. It rests on a polar vibration so soft, at 30 cm⁻¹, that a small error in the forces would change it by more than a fifth. As calculated, the static permittivity would be 8.29 in the plane of a and b and 18.4 along c, with a mean of 11.7. The polar vibrations' mean frequency, weighted by what each adds and taken over inverse squares, is only roughly 43 cm⁻¹.", "The lowest optical vibration's kinetic energy is 57% F, 25% Ag and 11% Y, and the highest one's 100% F.", "The structure's symmetry forbids piezoelectricity."], "on_the_method": {"known_error": "In our tests against measurements, in r²SCAN, electronic permittivities under 5, in transition metals' compounds, were typically 10% off (4 crystals)."}}, "run_times": {"this_property": ["r²SCAN DFPT Γ-point phonons, permittivity and Born charges with their ground state (18 atoms, 32 k-points, further k-points of its own for the field's response): 66 s on 16 vCPUs (Intel Xeon)."]}}